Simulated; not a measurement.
{"formula": "Sr3O(CO4)", "space_group": "I4/mcm", "property": "point defect", "of": {"defect": "interstitial H"}, "method": {"name": "r²SCAN supercell at one k-point, searched from several starting structures in PBEsol, corrected for its size, and set against HSE06's band edges", "program": "VASP 6.6.1, with our DFT code for the band edges and the permittivity, and pydefect 0.10.1 for the correction", "known_error": "Hydrogen's levels were 0.07 eV from measured ones on average in eight semiconductors, though in wide gaps it came out deep where a shallow state is also seen; formation energies were 0.5 eV off for Schottky and Frenkel pairs, nearly all in halides, and a like calculation of neutral oxygen vacancies was 0.8 eV off."}, "notes": ["Charges from +1 to −1 were calculated, in a supercell of 72 atoms whose images lie 9.6 Å apart. There, at one mean-value k-point, away from Γ, VASP relaxed twelve defect structures with PBEsol, and then, with r²SCAN, the best at each charge that the defect held. A relaxation stops, often at its first step in the second functional, once it is predicted to gain under 4 meV more in the first or 8 meV in the second, and that gain is counted. One that runs out of steps may have up to 50 meV left. The size correction (after Kumagai and Oba) uses a static permittivity of 13.6 to 17.1 by axis.", "Only its likeliest places were calculated, so a lower one may have been missed. Only the nearest neighbours are listed, so longer bonds may be left out. HSE06 often makes so wide a gap too narrow, by a few tenths of an eV or, in the widest, by over 2 eV, so levels may lie further from one edge or both than is given, and one just inside the true gap may be missed. The edges' error also passes into the formation energies of charged states, and of those with a shallow or localised carrier.", "The remaining notes are on the crystal's structure and ground state.", "The gap in r²SCAN is typically 20 to 30% too narrow, by our tests."], "values": {"host_band_gap_eV": 6.58, "stable_charges": [1, -1], "transition_levels": [{"charges": "+1/-1", "above_valence_band_eV": 3.88, "below_conduction_band_eV": 2.7}], "formation_energy_with_fermi_level_at_valence_band_top_eV": {"+1": -1.3, "-1": 6.46}, "formation_energy_with_fermi_level_in_mid_gap_eV": 1.99, "growth_for_these_energies": {"favours_the_defect": "most", "chemical_potentials_from_elements_at_0_K_eV": {"H": -0.71}, "in_equilibrium_with": ["H₂ gas at 1000 K and 1 bar"]}}, "structure": {"cell": {"a": 6.816, "c": 10.023}, "sites": [["Sr", "4a", 0, 0, 0.25], ["Sr", "8h", 0.1814, 0.6814, 0], ["C", "4b", 0, 0.5, 0.25], ["O", "4c", 0, 0, 0], ["O", "16l", 0.1182, 0.6182, 0.3328]], "relaxed_in": "r²SCAN", "starting_structure": "a guess, made by putting other elements into a known structure and scaling its cell"}, "ground_state": {"method": "r²SCAN", "program": "our DFT code", "energy_above_hull_meV_per_atom": 71, "magnetic_order": "none"}, "notes_on_the_results": {"notes": ["Aligned by the mean electrostatic potential, HSE06's valence-band top lies 0.80 eV below r²SCAN's, and its conduction-band bottom 0.37 eV above r²SCAN's, whose gap is 5.41 eV with the supercell's settings. Unless it is said below, a deep level stays put while those edges move, so its depth changes by that edge's shift.", "The level (+1/−1) takes more than one electron at once (negative U), and there the charge 0 lies 1.04 eV higher.", "At a charge of +1, it has 1 O at 0.98 Å. At a charge of −1, it has 3 Sr at 2.06 to 2.27 Å and 2 O at 2.26 to 2.32 Å, and 4 Sr atoms have moved 0.5 to 0.7 Å off their sites.", "With the Fermi level at the valence-band top, the formation energy is 3.62 eV at a charge of 0. By these runs that charge is never stable.", "H₂ is taken as no richer than at 1000 K and 1 bar, and all else is at 0 K. Steam and hydrogen's other gaseous compounds are counted only as solids at 0 K, so in a crystal that hydrogen reduces easily the true formation energy is higher. With the Fermi level less than 1.30 eV above the valence-band top, or less than 0.12 eV below the conduction-band bottom, its energy is below zero, so it would form until it had pushed the Fermi level back."]}, "run_times": {"this_property": ["Our DFT code, r²SCAN single point (18 atoms, 75 k-points): 6 s on 4 vCPUs (Intel Xeon).", "Our DFT code, HSE06 single point with band energies (18 atoms, 3×3×3 k-mesh, bands at 2 k-points): 27 s on 16 vCPUs (AMD EPYC).", "Our DFT code, r²SCAN single point with band energies (18 atoms, 75 k-points, bands at 4 k-points): 13 s on 4 vCPUs (Intel Xeon).", "Our DFT code, r²SCAN DFPT Γ-point phonons, permittivity and Born charges with their ground state (18 atoms, 75 k-points, further k-points of its own for the field's response): 41 s on 16 vCPUs (Intel Xeon).", "pydefect, finite-size charge corrections, 12 runs: 2 to 3 s each on 4 vCPUs (AMD EPYC), summing to 26 s.", "Its runs, timed or not, include those on the perfect crystal, and any on an element, but not those behind its hull of competing phases."]}}